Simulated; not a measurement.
{"formula": "CaZnP", "space_group": "C2/m", "property": "lattice thermal conductivity", "of": {"temperature_K": 600}, "method": {"name": "the phonons' Boltzmann equation with three-phonon, four-phonon and isotope scattering, and wave-like tunnelling between branches, on forces from r²SCAN", "program": "The DFT code, phono3py 4.13 and FourPhonon 1.3, with our own scripts for the force constants", "known_error": "In our test of r²SCAN near 300 K on 44 crystals that are bonded in three dimensions, it lay typically 13% above single crystals' measured values and 50% above polycrystals', and one in ten was off by a factor of 2."}, "notes": ["The crystal is taken as perfectly ordered, and any mixing of its elements on one kind of site, as in a solid solution, would usually lower the conductivity, and greatly if their masses differ widely.", "The conductivity is a mean over directions, for the perfect lattice as it is at 0 K, whether or not that survives to this temperature.", "The force constants were fitted to the forces in 244 randomly displaced supercells, with Born charges found by perturbation theory with r²SCAN.", "The strongest bonds set the cubic forces' share, which says little of a loosely held atom.", "The carriers' medians are weighted by the heat that each mode carries, and that of the free path needn't be the product of the other two. These medians follow whichever modes still carry the heat, so more scattering can raise them.", "Branches are counted from the lowest at each wavevector.", "The phonons' mesh has 1,890 wavevectors, and a listed mode's share of the heat is that of all its equivalent wavevectors together. The modes nearest Γ also stand for the longer waves that the mesh misses, so their shares, and those of the lowest frequencies, depend on the mesh.", "Tunnelling between branches is in the conductivity, and is left out of the shares of the heat and of the medians.", "Wavevectors q are in the reciprocal axes of the conventional cell."], "values": {"conductivity_W_per_m_K": 2.5, "conductivity_by_axis_W_per_m_K": {"a": 3.1, "b": 2.5, "c": 2.1}, "principal_conductivities_W_per_m_K": [2.0, 2.5, 3.1], "isotopically_pure_conductivity_W_per_m_K": 2.5, "conductivity_in_100_nm_grains_W_per_m_K": 2.0, "conductivity_by_axis_within_one_100_nm_grain_W_per_m_K": {"a": 2.5, "b": 2.0, "c": 1.6}, "frequency_below_which_heat_is_carried_in_100_nm_grains_cm-1": {"50%": 69, "90%": 189}, "percent_of_heat_by_the_lowest_three_branches_in_100_nm_grains": 79, "lattice_thermal_diffusivity_mm2_per_s": 1.3, "isochoric_heat_capacity_MJ_per_m3_K": 1.93, "heat_carriers": {"median_free_path_nm": 15, "median_speed_km_per_s": 2.7, "median_lifetime_ps": 4.8, "percent_of_heat_capacity_that_carries_half_the_heat": 1.2}, "frequency_below_which_heat_is_carried_cm-1": {"50%": 61, "90%": 173}, "percent_of_heat_by_frequency_cm-1": {"0 to 25": 13, "25 to 50": 29, "50 to 75": 24, "75 to 100": 15, "100 to 125": 4, "125 to 150": 2, "150 to 175": 4, "175 to 200": 4, "200 to 225": 3, "over 225": 3}, "percent_of_heat_by_branch": {"1": 32, "2": 24, "3": 27, "4": 1, "5": 1, "6": 1, "7 to 18": 14}, "modes_that_carry_the_most_heat": [{"branch": 1, "at": "q = (0, 0, 1/9)", "equivalent_wavevectors": 2, "frequency_cm-1": 15, "speed_km_per_s": 2.5, "lifetime_ps": 120, "percent_of_heat": 2.3}, {"branch": 3, "at": "q = (0, 1/15, 0)", "equivalent_wavevectors": 2, "frequency_cm-1": 31, "speed_km_per_s": 5.5, "lifetime_ps": 22, "percent_of_heat": 1.9}, {"branch": 3, "at": "q = (1/7, 1/15, 0)", "equivalent_wavevectors": 4, "frequency_cm-1": 41, "speed_km_per_s": 5.5, "lifetime_ps": 13, "percent_of_heat": 1.8}, {"branch": 3, "at": "q = (0, 0, 1/9)", "equivalent_wavevectors": 2, "frequency_cm-1": 28, "speed_km_per_s": 4.9, "lifetime_ps": 24, "percent_of_heat": 1.7}, {"branch": 3, "at": "q = (0, 1/15, 1/9)", "equivalent_wavevectors": 4, "frequency_cm-1": 41, "speed_km_per_s": 5.0, "lifetime_ps": 14, "percent_of_heat": 1.7}, {"branch": 1, "at": "q = (0, 1/15, 0)", "equivalent_wavevectors": 2, "frequency_cm-1": 14, "speed_km_per_s": 2.6, "lifetime_ps": 80, "percent_of_heat": 1.5}, {"branch": 3, "at": "q = (1/7, 0, 0)", "equivalent_wavevectors": 2, "frequency_cm-1": 31, "speed_km_per_s": 6.2, "lifetime_ps": 16, "percent_of_heat": 1.5}, {"branch": 3, "at": "q = (1/7, 0, −1/9)", "equivalent_wavevectors": 2, "frequency_cm-1": 40, "speed_km_per_s": 6.0, "lifetime_ps": 15, "percent_of_heat": 1.5}], "heat_capacity_weighted_anharmonic_linewidth_percent_of_frequency": 4.0, "cubic_forces_at_classical_thermal_displacements_percent_of_harmonic": 27, "four_phonon_percent_of_heat_carrying_phonons_scattering": 10, "tunnelling_percent_of_conductivity": 9}, "structure": {"cell": {"a": 9.803, "b": 4.07, "c": 6.455, "beta": 100.68}, "sites": [["Ca", "4i", 0.1206, 0, 0.293], ["Zn", "4i", 0.3845, 0, 0.0663], ["P", "4i", 0.1757, 0, 0.7516]], "relaxed_in": "r²SCAN", "starting_structure": "a calculated one from the Open Quantum Materials Database"}, "ground_state": {"method": "r²SCAN", "program": "dft", "energy_above_hull_meV_per_atom": 75, "magnetic_order": "none"}, "notes_on_the_results": {"notes": ["The direction of the lowest principal value lies 8° from the normal to a and b.", "The conductivity would be 10% higher without four-phonon scattering, and 1% lower in the relaxation-time approximation.", "Our own correction for the longest sound waves, which phono3py's mesh samples poorly, gives 10% of the conductivity.", "The grains' walls are taken to scatter every phonon. The conductivity in grains includes 0.22 W/(m K) of tunnelling, which was calculated again with the walls' scattering added to the modes' widths. The values by axis within one grain include tunnelling.", "Tunnelling isn't calculated again for the mean values without four-phonon scattering and with one isotope of each element, but is held at 0.22 W/(m K).", "By the fitted force constants, the lowest optical mode at Γ is 121 cm⁻¹, with 86% of its kinetic energy on Zn and 13% on Ca; and the lowest mode of the waves that double the cell, at q = (0, 0, 1/2), is 44 cm⁻¹, moving the atoms mostly along b, with 55% of its kinetic energy on Zn, 24% on Ca and 21% on P. A mode can be low because its atoms are heavy, so these shares needn't show which atom is held most loosely.", "A separate calculation of its harmonic spectrum, by frozen waves, found no imaginary mode at its own wavevectors.", "The remaining notes are on the crystal's structure and ground state.", "At its size, the gap in r²SCAN is typically 20 to 40% too narrow, by our tests, and can be under half the real one."]}, "run_times": {"this_property": ["Drawing of randomly displaced supercells: 1 s on 4 vCPUs (AMD EPYC).", "r²SCAN single point, 228 runs: from 7 s (18 atoms, 18 k-points) to 31 s (30 atoms, 12 k-points) on 4 vCPUs, summing to 60 min.", "r²SCAN single point, 20 runs: from 7 s (18 atoms, 45 k-points) to 21 s (30 atoms, 3×3×3 k-mesh) on 16 vCPUs, summing to 3.5 min.", "r²SCAN DFPT permittivity and Born charges with their ground state (6 atoms, 192 k-points, further k-points of its own for the field's response): 34 s on 16 vCPUs (AMD EPYC).", "phono3py and FourPhonon, phonon Boltzmann transport with three-phonon scattering and randomly sampled four-phonon processes, after a fit of force constants to given forces (6 atoms, 1,890 three-phonon q-points): 6.9 min on 16 vCPUs (AMD EPYC).", "Together these used 6.9 vCPU-hours."]}}